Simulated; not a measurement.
{"formula": "Ti3Rh2Pt", "space_group": "P4/mmm", "property": "electric field gradients and quadrupole couplings", "method": {"name": "r²SCAN", "program": "dft", "known_error": "These runs use the DFT code's usual PAW data, as the ground state did."}, "notes": ["The gradients are for atoms at rest. Vzz is the tensor's principal value of largest size. A coupling is the size of eQVzz/h, for the isotope's tabulated quadrupole moment Q (Stone, IAEA, INDC(NDS)-0833, 2021). A site's number counts its element's sites in the structure's order.", "Spin–orbit coupling is left out, which can move the gradients at and beside Pt. In our tests it moved some heavy elements' by next to nothing, and Bi's in Bi₂Se₃ by over half.", "We haven't compared a gradient at Pt with measurement, so the known error doesn't cover it.", "The gradients are those of the magnetic state, whose order, uneven filling of the orbitals or slight distortion can give a site a gradient or an asymmetry that the structure's symmetry forbids. Where it makes a site's atoms differ, the largest is given. An NQR line leaves out the hyperfine field of that order, which would split it.", "The remaining notes are on the crystal's structure and ground state.", "r²SCAN can give a metal moments that are too large, or that the real one lacks, and can choose the wrong order."], "caution": "Some of these results are doubtful; see the notes after them.", "structure": {"cell": {"a": 2.902, "c": 10.692}, "sites": [["Ti", "1a", 0, 0, 0], ["Ti", "2g", 0, 0, 0.3232], ["Rh", "2h", 0.5, 0.5, 0.1535], ["Pt", "1d", 0.5, 0.5, 0.5]], "relaxed_in": "r²SCAN", "starting_structure": "a calculated one from the Alexandria database"}, "values": {"sites": {"Ti1": {"Vzz_1e21_V_per_m2": 0.14, "asymmetry": 0.0, "isotope": "49Ti", "quadrupole_coupling_size_MHz": 0.813, "highest_NQR_line_MHz": 0.174}, "Ti2": {"Vzz_1e21_V_per_m2": null}, "Rh": {"Vzz_1e21_V_per_m2": 4.33, "asymmetry": 0.0}, "Pt": {"Vzz_1e21_V_per_m2": -6.35, "asymmetry": 0.0, "Vzz_axis": "along c"}}}, "ground_state": {"method": "r²SCAN", "program": "dft", "energy_above_hull_meV_per_atom": 35, "magnetic_order": "antiferromagnetic", "kind_of_order_is_decided_in_this_method": false}, "notes_on_the_results": {"notes": ["In 10²¹ V/m², Vzz comes out as +0.12 (asymmetry 0.00) at Ti2. That isn't given as a value, since it changes much with the k-points.", "By Löwdin's projections in the DFT code, Pt's d orbitals hold 8.94 electrons, and dxy + dx²−y² − (dxz + dyz)/2 − dz² is −0.02, with z along the axis of Vzz. These counts move charge from anions to cations, so they compare only between sites with like neighbours, and to about 0.03 electron. A positive imbalance makes Vzz more positive, but uneven p orbitals, which aren't counted, often outweigh it.", "The gradient at Pt is what is left of large parts that cancel.", "At Ti1 and Rh, a coarser mesh of k-points may change the gradient by up to a quarter, or by 0.04 × 10²¹ V/m² where it is small.", "The remaining notes are on the crystal's structure and ground state.", "The magnetic order is undecided, since the lowest states are too close to rank with confidence."]}, "run_times": {"this_property": ["r²SCAN single point with electric field gradients (12 atoms, 968 k-points, spin-polarised): 5.8 min on 4 vCPUs (Intel Xeon).", "r²SCAN single point with electric field gradients on a coarser k-mesh as a check (12 atoms, 576 k-points, spin-polarised): 3.3 min on 4 vCPUs (Intel Xeon).", "r²SCAN single point (12 atoms, 576 k-points, spin-polarised): 30 s on 16 vCPUs (AMD EPYC).", "Together these used 45 vCPU-minutes."]}}